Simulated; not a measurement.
{"series": "Permittivity and gap: rutile TiO₂ with 4 In for Ti and 4 M for Ti in 8 formula units, in the lowest arrangement found, stress-free", "what_changes": "M", "about": "These values are gathered from the members' own records, and the series may have further members that aren't given here. A pair of members is compared in the methods that have both. The methods disagree on it if two put it in opposite orders, each by more than any stated margin, and it's otherwise too close to tell if one is within that margin. Signs are counted likewise. A percentage is null where the mean size is within the margin. Agreement between methods doesn't show that they're right.", "quantities": [{"quantity": "1000 over the mean static permittivity", "methods_and_checks": ["DFT in VASP at 0 K, in small ordered cells, from structures that the learned potential PET-MAD proposed. Each functional has its own relaxations. A ferroelectric cell's permittivity is that of one frozen domain. So a dopant or strain that makes it more polar can lower it here, and yet raise it at room temperature, by bringing the Curie point nearer. No such permittivity has a check against measurements. Of the checks against measurements that bear on such cells, r²SCAN+rVV10 passed 1 and missed 3, as the members' records say. It missed the check of changes with doping and alloying. A doped cell is one arrangement in one shape of cell, either of which can decide the sign of a change. Undoped rutile TiO₂ is much too soft here. Its permittivity in r²SCAN+rVV10 is about 270 along a and 440 along c, against a measured 90 and 167 at room temperature, and 115 and 251 at 4 K (Samara and Peercy). So it probably turns polar too readily with strain or dopants. In PBEsol even the stress-free crystal distorts, by its vibration at (½, ½, ¼), which the real one doesn't."], "members": [{"member": "Sb", "note": "As the cell repeats, its added In and Sb atoms form an endless network of sites under 4.7 Å apart. Its own record lists a doubt.", "r²SCAN+rVV10": 80.1, "PBEsol": 74.1, "LDA": 77.7}, {"member": "Ta", "note": "As the cell repeats, its added In and Ta atoms form an endless network of sites under 4.7 Å apart.", "r²SCAN+rVV10": 35.6, "PBEsol": 33.8, "LDA": 36.4}], "agreement": {"margin": 0.7, "all methods": {"on_each_member's_sign": {"agree": 2, "disagree": 0}, "on_each_pair's_order": {"agree": 1, "disagree": 0}}, "PBEsol against r²SCAN+rVV10": {"on_each_member's_sign": {"agree": 2, "disagree": 0}, "on_each_pair's_order": {"agree": 1, "disagree": 0}, "mean_difference": -3.9, "mean_absolute_difference_as_percent_of_the_mean_size": 6.7, "mean_absolute_difference_in_changes_between_members_as_percent_of_their_mean_size": 9.4}, "LDA against r²SCAN+rVV10": {"on_each_member's_sign": {"agree": 2, "disagree": 0}, "on_each_pair's_order": {"agree": 1, "disagree": 0}, "mean_difference": -0.8, "mean_absolute_difference_as_percent_of_the_mean_size": 2.8, "mean_absolute_difference_in_changes_between_members_as_percent_of_their_mean_size": 7.2}}}, {"quantity": "the permittivity between fields of ±1 MV/cm along the most polarisable axis", "methods_and_checks": ["DFT in VASP at 0 K, in small ordered cells, from structures that the learned potential PET-MAD proposed. Each functional has its own relaxations. Of the checks against measurements that bear on such cells, r²SCAN+rVV10 passed none and missed 1, as the members' records say. A doped cell is one arrangement in one shape of cell, either of which can decide the sign of a change."], "members": [{"member": "Sb", "note": "As the cell repeats, its added In and Sb atoms form an endless network of sites under 4.7 Å apart. Its own record lists a doubt.", "r²SCAN+rVV10": 13.7, "PBEsol": 15.0, "LDA": 14.3}, {"member": "Ta", "note": "As the cell repeats, its added In and Ta atoms form an endless network of sites under 4.7 Å apart.", "r²SCAN+rVV10": 31.9, "PBEsol": 33.5, "LDA": 30.8}], "agreement": {"margin": 0.9, "all methods": {"on_each_member's_sign": {"agree": 2, "disagree": 0}, "on_each_pair's_order": {"agree": 1, "disagree": 0}}, "PBEsol against r²SCAN+rVV10": {"on_each_member's_sign": {"agree": 2, "disagree": 0}, "on_each_pair's_order": {"agree": 1, "disagree": 0}, "mean_difference": 1.45, "mean_absolute_difference_as_percent_of_the_mean_size": 6.4, "mean_absolute_difference_in_changes_between_members_as_percent_of_their_mean_size": 1.6}, "LDA against r²SCAN+rVV10": {"on_each_member's_sign": {"agree": 2, "disagree": 0}, "on_each_pair's_order": {"agree": 1, "disagree": 0}, "mean_difference": -0.25, "mean_absolute_difference_as_percent_of_the_mean_size": 3.7, "mean_absolute_difference_in_changes_between_members_as_percent_of_their_mean_size": 9.3}}}, {"quantity": "the gap, in eV", "methods_and_checks": ["DFT in VASP at 0 K, in small ordered cells, from structures that the learned potential PET-MAD proposed. Each functional has its own relaxations, but for the hybrids and any G₀W₀, which are on the r²SCAN+rVV10 structures. Of the checks against measurements that bear on such cells, HSE06 passed 1 and missed none, as the members' records say. A doped cell is one arrangement in one shape of cell, either of which can decide the sign of a change."], "members": [{"member": "Sb", "note": "As the cell repeats, its added In and Sb atoms form an endless network of sites under 4.7 Å apart. Its own record lists a doubt.", "r²SCAN+rVV10": 1.47, "PBEsol": 0.64, "LDA": 0.9, "HSE06": 2.61, "dielectric-dependent hybrid": 2.94}, {"member": "Ta", "note": "As the cell repeats, its added In and Ta atoms form an endless network of sites under 4.7 Å apart.", "r²SCAN+rVV10": 3.12, "PBEsol": 2.51, "LDA": 2.51, "HSE06": 4.23, "dielectric-dependent hybrid": 4.41}], "agreement": {"margin": 0.02, "all methods": {"on_each_member's_sign": {"agree": 2, "disagree": 0}, "on_each_pair's_order": {"agree": 1, "disagree": 0}}, "PBEsol against r²SCAN+rVV10": {"on_each_member's_sign": {"agree": 2, "disagree": 0}, "on_each_pair's_order": {"agree": 1, "disagree": 0}, "mean_difference": -0.72, "mean_absolute_difference_as_percent_of_the_mean_size": 31.4, "mean_absolute_difference_in_changes_between_members_as_percent_of_their_mean_size": 13.3}, "LDA against r²SCAN+rVV10": {"on_each_member's_sign": {"agree": 2, "disagree": 0}, "on_each_pair's_order": {"agree": 1, "disagree": 0}, "mean_difference": -0.59, "mean_absolute_difference_as_percent_of_the_mean_size": 25.7, "mean_absolute_difference_in_changes_between_members_as_percent_of_their_mean_size": 2.4}, "HSE06 against r²SCAN+rVV10": {"on_each_member's_sign": {"agree": 2, "disagree": 0}, "on_each_pair's_order": {"agree": 1, "disagree": 0}, "mean_difference": 1.12, "mean_absolute_difference_as_percent_of_the_mean_size": 49.0, "mean_absolute_difference_in_changes_between_members_as_percent_of_their_mean_size": 1.8}, "dielectric-dependent hybrid against r²SCAN+rVV10": {"on_each_member's_sign": {"agree": 2, "disagree": 0}, "on_each_pair's_order": {"agree": 1, "disagree": 0}, "mean_difference": 1.38, "mean_absolute_difference_as_percent_of_the_mean_size": 60.1, "mean_absolute_difference_in_changes_between_members_as_percent_of_their_mean_size": 10.9}}}]}